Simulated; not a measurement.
{"formula": "Cr2GeS4", "space_group": "Fd-3m", "property": "magnetic moments under pressure", "method": {"name": "r²SCAN, from cells of slightly less and more volume with the shape and atoms relaxed, at 0 K", "program": "dft", "known_error": "In our tests of r²SCAN on three strongly magnetic metals, the net moment's fall with pressure was within 12% of the measured one in two of them, but three times too small in YFe₂, and in 29 crystals whose d ln m/d ln V was 1 or more, another meta-GGA found no magnetic order in half, and typically differed by a factor of two in the rest."}, "notes": ["The remaining notes are on the crystal's structure and ground state.", "Without a U, r²SCAN can turn an insulating sulfide or selenide with moments into a metal, as r²SCAN did GaV₄S₈ in our tests, though most such metals had no gap in HSE06 either.", "r²SCAN can give a metal moments that are too large, or that the real one lacks, and can choose the wrong order."], "caution": "Some of these results are doubtful; see the notes after them.", "structure": {"origin_choice": 2, "cell": {"a": 10.28}, "sites": [["Cr", "16c", 0, 0, 0], ["Ge", "8b", 0.375, 0.375, 0.375], ["S", "32e", 0.2356, 0.2356, 0.2356]], "relaxed_in": "r²SCAN", "starting_structure": "a calculated one from the Open Quantum Materials Database"}, "values": {"log_moment_slope_with_log_volume": null, "hydrostatic_bulk_modulus_GPa": 55.6}, "ground_state": {"method": "r²SCAN", "program": "dft", "energy_above_hull_meV_per_atom": 86, "magnetic_order": "ferromagnetic"}, "notes_on_the_results": {"notes": ["With 2% less and more volume (steps of 0.02 in ln V), and the shape and atoms relaxed, in the same magnetic order, the pressure changes by +1.23 and −0.99 GPa, which is a bulk modulus of 55.6 GPa.", "The integral of the spin density's size, which is 1.03 μB per atom, changes by −0.15% when squeezed and by −0.62% when stretched. Those make no single slope, as where the spin state changes. The squeezed side alone gives a d ln m/d ln V of 0.08 and the stretched side −0.31, and neither counts as a result."]}, "run_times": {"this_property": ["r²SCAN relaxation in a fixed cell, 3 runs (14 atoms, 7×7×7 k-mesh, spin-polarised): from 13 s (2 steps) to 15 s (3 steps) on 16 vCPUs (AMD EPYC), summing to 43 s."]}}